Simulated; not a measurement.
{"formula": "NaMn3V4O12", "space_group": "C2/m", "property": "magnetic ground state among collinear orders", "method": {"name": "r²SCAN+U (U = 1.7 eV on Mn and 1 eV on V)", "program": "dft", "known_error": "On oxides and halides with a U in our tests, it told rightly whether a magnet has a net moment or is an antiferromagnet in 158 of 184, missed measured ordered moments by 0.3 μB on average, and gave an order to 10 of 11 that really have none. Its competing phases and elements may have used one too. Put on one zero, their energies agreed within 0.13 meV per atom in nine of ten, but about one magnetic run in fifty ended in another state."}, "notes": ["The moments are spins alone, and a site's is that within a sphere whose radius is about 0.4 of its atom's shortest bond.", "A label such as Mn1 counts that element's sites, in the structure's order.", "The polarisation is averaged over about 0.1 eV.", "The crystal's structure is within 0.1 Å of space group Im-3.", "With a U, an order of the d orbitals can distort a crystal far more than it really does."], "caution": "Some of these results are doubtful; see the notes after them.", "values": {"magnetic_order": "ferromagnetic", "kind_of_order_is_decided_in_this_method": false, "net_moment_μB_per_formula_unit": 18.0, "magnetisation_T": 1.05, "site_moments_μB": {"Mn1": 3.69, "Mn2": 3.59, "Mn3": 3.51, "V1": 1.09, "V2": 1.15, "O1": -0.04, "O2": -0.05, "O4": -0.05, "O3": -0.04}, "spin_polarisation_at_fermi_level_percent": 100, "whole_band_gap_of_the_insulating_spin_eV": 3.46, "list_of_orders": [{"order": "parallel spins", "energy_meV_per_magnetic_atom": 0}, {"order": "spins opposed in none of the Mn1–V1 pairs at 3.18 Å, none of the Mn2–V2 pairs at 3.18 Å, all of the Mn3–V2 pairs at 3.18 Å, none of the Mn1–V2 pairs at 3.19 Å, none of the V1–V2 pairs at 3.66 Å, none at 3.69 Å and none of the V1–V1 pairs at 3.69 Å", "energy_meV_per_magnetic_atom": 28}, {"order": "spins opposed in none of the Mn1–V1 pairs at 3.18 Å, none of the Mn2–V2 pairs at 3.18 Å, none of the Mn3–V2 pairs at 3.18 Å, half of the Mn1–V2 pairs at 3.19 Å, half of the V1–V2 pairs at 3.66 Å, half at 3.69 Å and none of the V1–V1 pairs at 3.69 Å", "energy_meV_per_magnetic_atom": 30}, {"order": "spins opposed in half of the Mn1–V1 pairs at 3.18 Å, half of the Mn2–V2 pairs at 3.18 Å, half of the Mn3–V2 pairs at 3.18 Å, half of the Mn1–V2 pairs at 3.19 Å, all of the V1–V2 pairs at 3.66 Å, all at 3.69 Å and all of the V1–V1 pairs at 3.69 Å", "energy_meV_per_magnetic_atom": 89}, {"order": "Mn opposed to V (spins opposed in all of the Mn1–V1 pairs at 3.18 Å, all of the Mn2–V2 pairs at 3.18 Å, all of the Mn3–V2 pairs at 3.18 Å, all of the Mn1–V2 pairs at 3.19 Å, none of the V1–V2 pairs at 3.66 Å, none at 3.69 Å and none of the V1–V1 pairs at 3.69 Å)", "energy_meV_per_magnetic_atom": 142}]}, "structure": {"cell": {"a": 10.368, "b": 7.376, "c": 7.32, "beta": 134.67}, "sites": [["Na", "2a", 0, 0, 0], ["Mn", "2b", 0, 0.5, 0], ["Mn", "2c", 0, 0, 0.5], ["Mn", "2d", 0, 0.5, 0.5], ["V", "4e", 0.25, 0.25, 0], ["V", "4f", 0.25, 0.25, 0.5], ["O", "4i", 0.3107, 0, 0.1288], ["O", "4i", 0.3131, 0, 0.5005], ["O", "8j", 0.0042, 0.1841, 0.313], ["O", "8j", 0.1847, 0.3065, 0.1789]], "relaxed_in": "r²SCAN+U (U = 1.7 eV on Mn and 1 eV on V)", "starting_structure": "a calculated one from the Materials Project"}, "ground_state": {"method": "r²SCAN+U", "program": "dft", "energy_above_hull_meV_per_atom": 40}, "notes_on_the_results": {"notes": ["By their coarse meshes of k-points, the list's energies can be several meV off.", "The crystal's relaxation began in space group Im-3 with 20 atoms in the primitive cell, and didn't keep that symmetry.", "The pairs that O bridges at over 140° are V–O–V at 3.66 Å (142°) and 3.69 Å (141°).", "This is the lowest state found from 40 collinear starts. The list's distances and energies, per Mn or V atom, are from rougher runs with fewer k-points, on the structure relaxed from parallel spins. With the two compared states relaxed and with the full k-points, the best other state lies 22 meV per Mn or V atom higher. The list leaves out further states, from +37 up.", "The electrons with a U may settle in several states, and this is the lowest that a search found in this cell. The orbitals with a U have less symmetry than the starting structure, and the atoms were free to follow.", "It is a half-metal, with its gap in the minority spin.", "The crystal comes out as a metal with its U, which suits insulators: a U favours moments, and an order of charges or orbitals that would open a gap can be missed."]}}